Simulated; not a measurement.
{"formula": "HgCd4Te5", "space_group": "R3m", "property": "Seebeck coefficient against doping and temperature", "of": {"carriers": "holes"}, "method": {"name": "Boltzmann equation at a constant relaxation time, on r²SCAN's bands with spin–orbit coupling and without rVV10", "program": "The DFT code and BoltzTraP2 26.3.1", "known_error": "In our tests on 18 doped crystals with gaps under 1 eV in r²SCAN, it missed 76 measured coefficients by 24 μV/K in the median, and nine in ten by under 100. Our checks add no k-points between the lines that a note describes, so a value can occasionally be off by several times what they show, above all where many bands cross near an edge, as in a supercell."}, "notes": ["The undoped values hang on the gap, and the coefficient above all on the assumption that electrons and holes have the same relaxation time. At 300 K they hold only for a perfect crystal, since a real one's defects can outnumber so few carriers.", "Each mass is that of one parabolic band with as many holes and the same conductivity or Seebeck coefficient. Those are of the holes alone, and count the undoped crystal's own among them.", "The values without an axis are for grains of all orientations side by side.", "While one sign of carrier conducts, the coefficient depends on how the relaxation time changes with energy, and not on its length. The second set of values has scattering in proportion to the density of states, which in doped crystals missed measurements by more, nearly always falling short, and sometimes had the wrong sign.", "Doping only moves the Fermi level in the static crystal's bands, which is crude at 10²¹ per cm³. Phonon drag and polarons are left out, and whether the crystal can be so doped or so heated isn't calculated.", "The remaining notes are on the crystal's structure and ground state.", "The ground state's two gaps alone don't show whether spin–orbit coupling has inverted the bands.", "Without spin–orbit coupling, a narrow gap in r²SCAN+rVV10 of a compound of Sb, Te, Hg or Tl can be too wide as well as too narrow.", "With spin–orbit coupling a gap in r²SCAN+rVV10 is usually too narrow, unless the bands are inverted, so it needn't be nearer the real one than the gap without."], "caution": "Some of these results are doubtful; see the notes after them.", "values": {"net_doping_per_cm3": [1e+18, 1e+19, 1e+20, 1e+21], "seebeck_coefficient_microvolt_per_K": {"300 K": [400, 216, 79, 27], "600 K": [396, 314, 143, 55], "900 K": [-103, 321, 196, 82]}, "seebeck_coefficient_with_scattering_by_density_of_states_microvolt_per_K": {"300 K": [320, 144, 45, 6], "600 K": [-282, 214, 87, 15], "900 K": [-250, -166, 112, 24]}, "seebeck_coefficient_by_axis_microvolt_per_K": {"a": {"300 K": [392, 207, 73, 28], "600 K": [402, 305, 139, 56], "900 K": [-90, 321, 194, 83]}, "c": {"300 K": [507, 314, 109, 25], "600 K": [359, 365, 164, null], "900 K": [-147, 321, 205, null]}}, "conductivity_over_relaxation_time_1e18_per_ohm_m_s": {"300 K": [0.064, 0.59, 4.4, 27], "600 K": [0.054, 0.47, 4.0, 26], "900 K": [0.23, 0.43, 3.6, 26]}, "conductivity_over_relaxation_time_by_axis_1e18_per_ohm_m_s": {"a": {"300 K": [0.09, 0.81, 5.4, 33], "600 K": [0.069, 0.6, 4.9, 33], "900 K": [0.27, 0.53, 4.4, 32]}, "c": {"300 K": [0.013, 0.15, 2.3, 14], "600 K": [0.024, 0.2, 2.2, null], "900 K": [0.16, 0.22, 2.0, null]}}, "undoped_seebeck_coefficient_microvolt_per_K": {"300 K": -517, "600 K": -277, "900 K": -195}, "undoped_seebeck_coefficient_with_scattering_by_density_of_states_microvolt_per_K": {"300 K": -672, "600 K": -329, "900 K": -218}, "undoped_seebeck_coefficient_by_axis_microvolt_per_K": {"a": {"300 K": -467, "600 K": -261, "900 K": -190}, "c": {"300 K": -673, "600 K": -325, "900 K": -210}}, "undoped_conductivity_over_relaxation_time_1e18_per_ohm_m_s": {"300 K": 0.00037, "600 K": 0.05, "900 K": 0.31}, "undoped_conductivity_over_relaxation_time_by_axis_1e18_per_ohm_m_s": {"a": {"300 K": 0.00042, "600 K": 0.057, "900 K": 0.35}, "c": {"300 K": 0.00027, "600 K": 0.036, "900 K": 0.21}}, "undoped_carriers_of_each_sign_per_cm3": {"300 K": 730000000000000.0, "600 K": 1.2e+17, "900 K": 9.6e+17}, "fermi_level_below_the_valence_band_top_eV": {"300 K": [-0.06, 0.01, 0.12, 0.43], "600 K": [-0.18, -0.06, 0.1, 0.42], "900 K": [-0.29, -0.15, 0.06, 0.41]}, "conductivity_mass_in_electron_masses": {"300 K": [0.44, 0.48, 0.65, 1.0], "600 K": [0.59, 0.61, 0.71, 1.1], "900 K": [0.7, 0.71, 0.78, 1.1]}, "seebeck_mass_in_electron_masses": {"300 K": [0.48, 0.51, 0.59, 0.91], "600 K": [0.57, 0.57, 0.62, 0.93], "900 K": [0.63, 0.63, 0.67, 0.95]}, "highest_power_factor_over_relaxation_time_1e10_W_per_m_K2_s": {"300 K": 3.2, "600 K": null, "900 K": 17}, "doping_at_that_power_factor_per_cm3": {"300 K": 3e+19, "600 K": null, "900 K": 1e+21}, "seebeck_coefficient_at_that_power_factor_microvolt_per_K": {"300 K": 135, "600 K": null, "900 K": 82}, "with_a_coefficient_of_at_least_100_microvolt_per_K": {"highest_power_factor_over_relaxation_time_1e10_W_per_m_K2_s": {"900 K": 17}, "doping_at_that_power_factor_per_cm3": {"900 K": 6e+20}, "seebeck_coefficient_at_that_power_factor_microvolt_per_K": {"900 K": 101}}, "gap_of_these_bands_eV": 0.4}, "structure": {"cell": {"a": 4.61, "c": 56.435}, "sites": [["Hg", "3a", 0, 0, 0], ["Cd", "3a", 0, 0, 0.2], ["Cd", "3a", 0, 0, 0.3999], ["Cd", "3a", 0, 0, 0.5999], ["Cd", "3a", 0, 0, 0.8], ["Te", "3a", 0, 0, 0.0501], ["Te", "3a", 0, 0, 0.25], ["Te", "3a", 0, 0, 0.45], ["Te", "3a", 0, 0, 0.6499], ["Te", "3a", 0, 0, 0.85]], "relaxed_in": "r²SCAN+rVV10", "starting_structure": "a calculated one from the Alexandria database"}, "ground_state": {"method": "r²SCAN+rVV10", "program": "dft", "energy_above_hull_meV_per_atom": 2, "magnetic_order": "none"}, "notes_on_the_results": {"notes": ["The undoped crystal's own electrons and holes change the coefficient by 10 μV/K or more up to 10¹⁸ per cm³ at 600 K and up to 10¹⁹ at 900 K, and the second set's often at heavier doping and lower temperature too. Those values, of which some even have their sign reversed, hang on the gap, and on giving electrons and holes the same relaxation time. r²SCAN usually makes a gap too narrow. HSE06 gives these bands a gap of 0.75 eV.", "The bands have a gap of 0.40 eV, against a gap of 0.65 eV without spin–orbit coupling.", "The sums count the calculated bands' states within 1.2 eV of the band edges, with BoltzTraP2's limit on the Fermi function's argument (fd._FD_XMAX) set to 60. For the second set, our script finds the mean squared velocity at each energy in bins of 0.005 meV, on up to eight randomly shifted k-meshes.", "BoltzTraP2 interpolated the bands from 179 k-points that symmetry leaves distinct, and misses further points near the edges by about 1 meV. The crystal's lattice planes lie up to 18.8 Å apart, so each k-point near a band edge was put on a line of 16 across the zone, at right angles to those planes. As a check, the sums were repeated with lines of half as many, and with a Fourier series that is smoother from one line to the next, each time with other random shifts. That changes the given tables of Seebeck coefficients and conductivities by 5% or less, with a coefficient's size taken as at least 86 μV/K and at most 500. Any that it changes by over 5%, or doesn't give, is null, as is an axis's coefficient wherever its conductivity is. So is any mass or power factor that rests on one, or itself changes by over 10%, or whose best doping isn't settled.", "The highest power factor is sought among the dopings of 10¹⁷ to 10²¹ per cm³ that give the coefficient the carriers' own sign, and leave the Fermi level within 0.5 eV of the gap. At 900 K it is still rising at one of those limits. At 900 K its coefficient is under 100 μV/K in size, so the carriers' own conduction of heat would leave a poor thermoelectric."]}, "run_times": {"this_property": ["r²SCAN single point, 2 runs (10 atoms): 9 s (25 k-points) and 20 s (128 k-points) on 4 vCPUs (AMD EPYC).", "r²SCAN single point with band energies (10 atoms, 100 k-points, bands at 58 k-points): 12 s on 16 vCPUs (AMD EPYC).", "r²SCAN single point with band energies (10 atoms, 100 k-points, bands at 7 k-points): 15 s on 4 vCPUs (AMD EPYC).", "r²SCAN+SOC single point with band energies, 5 runs (10 atoms, 64 k-points): from 22 s (bands at 10 k-points) to 82 s (bands at 134 k-points) on 16 vCPUs, summing to 3.6 min.", "BoltzTraP2, band interpolation and Boltzmann transport, 3 runs (10 atoms, 22 bands): from 25 s to 54 s (both of those: 179 irreducible k-points) on 4 vCPUs (AMD EPYC), summing to 1.9 min.", "Together these used 72 vCPU-minutes."]}}